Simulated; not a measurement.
{"material": "amorphous Er₀.₆Si₀.₄O₁.₇ on Si", "family": "amorphous insulators on silicon, germanium and other cubic channels", "design": {"channel": "Si", "host": "Er", "guest": "Si", "share": 0.4, "nitrogen": 0}, "what": "one cell of amorphous Er₀.₆Si₀.₄O₁.₇", "formula": "Er24O68Si16", "method": "Quenched from the melt with the learned potential PET-MAD, which also gave the vibrations, and relaxed with its cell in r²SCAN (our DFT code). The gap with vibrations is from one snapshot, so its difference from the gap at rest is noisy. A gap is at Γ. It passes over one filled level for every 20 anions, and up to as many empty ones that are spread over fewer than ten atoms. The optical permittivity is from r²SCAN in VASP.", "check_against_measurements": {"summary": "This method failed its check, against internal photoemission from one group on 12 channels and photoemission from seven groups on silicon. Between channels, a change in the insulator's conduction edge over the channel's valence edge was 0.68 eV off (root mean square), where 0.5 was allowed and predicting no change gives 0.70. A change of insulator was 0.69 eV off for electrons, against 0.64, and 0.87 for holes, against 0.92. Without silica, both were about twice as far off as predicting no change. Against internal photoemission, the conduction edges of insulators other than silica lay 0.5 eV too low on silicon, on average, and 0.5 eV too high on germanium. Barriers for holes were 0.7 eV too high on average, and Al₂O₃'s and HfO₂'s on silicon 0.9 to 2.3 eV too high. Nine of the alloy channels weren't compared, SiGe among them. The channel's gap, which the barrier for electrons subtracts, is unchecked, as are the density, the permittivity and the bonds.", "properties": {}}, "known_limit": "Where our DFT code holds a lanthanide's 4f shell in the core, it uses pslibrary's PAW files with an added f projector. That projector was set by agreement with VASP, so a repeat in VASP isn't wholly independent.", "caveats": ["The learned potential treated Er as Y. DFT has Er with its 4f shell in the core, so the edges leave out any 4f levels.", "By our own rule, a cell is partly crystallised if its cations' strongest Bragg peak is over half a perfect crystal's. Glassy ones have 0.15 to 0.4 of it, and some lie between.", "The hybrid's gaps of these glasses can miss those of real films by about 2 eV either way. Silica's is 9.9 eV against a measured 8.9 (Afanas'ev and Stesmans, 2000)."], "quench_ps": 13.8, "partly_crystallised": false, "density_g_cm3": 6.029, "optical_permittivity_zz": 3.043, "gap_ev": {"r2scan": 4.513, "hse06": 5.565, "dielectric_dependent_pbe0": 7.037, "dielectric_dependent_pbe0_with_vibrations": 6.828}, "cations": {"Er": {"anions_around": 6.208, "median_bond_angstrom": 2.259}, "Si": {"anions_around": 4.0, "median_bond_angstrom": 1.626}}, "largest_force_left_ev_angstrom": 0.061, "structure_from_learned_potential": {"lattice_angstrom": [[11.602, 0.0, 0.0], [0.0, 11.602, 0.0], [0.0, 0.0, 11.602]], "sites_fractional": [["O", 0.0673, 0.3519, 0.4168], ["Er", 0.5889, 0.6647, 0.0556], ["O", 0.4233, 0.6452, 0.9749], ["O", 0.6503, 0.061, 0.0022], ["Er", 0.0331, 0.48, 0.0852], ["Er", 0.3471, 0.6795, 0.5735], ["O", 0.1411, 0.3818, 0.7457], ["O", 0.1788, 0.0174, 0.6488], ["Er", 0.2879, 0.9155, 0.7657], ["O", 0.765, 0.3584, 0.3837], ["O", 0.1421, 0.5483, 0.3186], ["Si", 0.2868, 0.32, 0.1859], ["Er", 0.5863, 0.1083, 0.8336], ["O", 0.8639, 0.403, 0.7291], ["O", 0.13, 0.9245, 0.3308], ["O", 0.8658, 0.3725, 0.0639], ["Er", 0.0506, 0.0312, 0.1945], ["Er", 0.7607, 0.4383, 0.208], ["O", 0.9291, 0.9228, 0.8293], ["O", 0.8654, 0.9044, 0.6023], ["O", 0.2306, 0.2427, 0.5369], ["O", 0.4991, 0.657, 0.2184], ["O", 0.732, 0.2105, 0.54], ["O", 0.6713, 0.8422, 0.0554], ["O", 0.666, 0.2777, 0.1606], ["Er", 0.417, 0.1971, 0.5078], ["Si", 0.1704, 0.7576, 0.0637], ["O", 0.3502, 0.0383, 0.4246], ["O", 0.5158, 0.6089, 0.5325], ["O", 0.1459, 0.0136, 0.8906], ["O", 0.9035, 0.6531, 0.1108], ["O", 0.2754, 0.2813, 0.3244], ["O", 0.6565, 0.6061, 0.7187], ["Er", 0.3191, 0.6035, 0.2211], ["Si", 0.3986, 0.2719, 0.791], ["Si", 0.7806, 0.9361, 0.294], ["O", 0.3091, 0.6918, 0.3932], ["O", 0.3747, 0.8731, 0.5908], ["O", 0.9898, 0.5434, 0.5029], ["O", 0.8578, 0.0229, 0.375], ["Si", 0.2505, 0.4688, 0.7445], ["O", 0.4211, 0.0077, 0.8582], ["Er", 0.5873, 0.7113, 0.371], ["Si", 0.3211, 0.6694, 0.8858], ["O", 0.7449, 0.0401, 0.7246], ["O", 0.4774, 0.8647, 0.3833], ["O", 0.3664, 0.2254, 0.1189], ["O", 0.7358, 0.2481, 0.8758], ["Si", 0.0325, 0.4877, 0.3799], ["Er", 0.8383, 0.2256, 0.7128], ["O", 0.4778, 0.9656, 0.1255], ["Si", 0.4353, 0.9447, 0.4883], ["Er", 0.5198, 0.3407, 0.076], ["Er", 0.9101, 0.2233, 0.3875], ["O", 0.7593, 0.6577, 0.9136], ["O", 0.5458, 0.2948, 0.4285], ["Er", 0.7953, 0.4457, 0.9083], ["Si", 0.8246, 0.9235, 0.734], ["O", 0.4715, 0.2047, 0.6923], ["Er", 0.8993, 0.7157, 0.5254], ["O", 0.8785, 0.6671, 0.7123], ["O", 0.3545, 0.7297, 0.7644], ["Si", 0.6391, 0.5656, 0.5834], ["Si", 0.6133, 0.9647, 0.0971], ["O", 0.1645, 0.3477, 0.1299], ["O", 0.4792, 0.2586, 0.9061], ["O", 0.2218, 0.0401, 0.1354], ["Si", 0.0081, 0.0323, 0.8948], ["Er", 0.3133, 0.1005, 0.9867], ["O", 0.9693, 0.1572, 0.5774], ["O", 0.1636, 0.6197, 0.0846], ["Er", 0.723, 0.019, 0.5237], ["O", 0.9412, 0.7038, 0.3406], ["O", 0.2555, 0.7879, 0.1733], ["O", 0.9399, 0.0288, 0.018], ["Er", 0.0044, 0.5145, 0.7219], ["Er", 0.3328, 0.944, 0.2506], ["Si", 0.858, 0.7007, 0.2323], ["Er", 0.1316, 0.7425, 0.3613], ["Er", 0.7996, 0.1862, 0.0647], ["Er", 0.1307, 0.1903, 0.7028], ["O", 0.9407, 0.4659, 0.2744], ["O", 0.0949, 0.1421, 0.3728], ["O", 0.2792, 0.2089, 0.8247], ["O", 0.2478, 0.5513, 0.8594], ["Er", 0.8734, 0.8127, 0.0066], ["O", 0.6441, 0.4862, 0.0485], ["O", 0.7169, 0.8622, 0.3937], ["Si", 0.6695, 0.3251, 0.479], ["O", 0.2282, 0.5509, 0.6356], ["O", 0.2356, 0.7747, 0.937], ["O", 0.3745, 0.402, 0.7451], ["O", 0.7255, 0.6374, 0.5016], ["Er", 0.0655, 0.9867, 0.507], ["O", 0.9196, 0.1726, 0.2104], ["O", 0.9786, 0.1485, 0.8232], ["O", 0.7309, 0.6455, 0.2486], ["O", 0.0721, 0.7962, 0.5271], ["Si", 0.7566, 0.6853, 0.7778], ["O", 0.5381, 0.0279, 0.5387], ["O", 0.6554, 0.4272, 0.5764], ["Si", 0.1692, 0.2535, 0.4122], ["O", 0.732, 0.8253, 0.7725], ["O", 0.3787, 0.4283, 0.1824], ["O", 0.6939, 0.007, 0.2108], ["O", 0.8524, 0.8487, 0.2071], ["O", 0.9725, 0.5148, 0.9063], ["O", 0.0543, 0.8331, 0.0662]]}, "structure_after_r2scan": {"lattice_angstrom": [[11.295, 0.111, -0.293], [0.111, 11.753, -0.266], [-0.293, -0.266, 11.533]], "sites_fractional": [["O", 0.065, 0.3532, 0.4122], ["Er", 0.5773, 0.6595, 0.05], ["O", 0.4172, 0.6384, 0.9469], ["O", 0.6604, 0.0509, 0.0006], ["Er", 0.0263, 0.4843, 0.1092], ["Er", 0.3551, 0.6792, 0.5668], ["O", 0.1457, 0.3856, 0.7155], ["O", 0.1888, 0.0288, 0.6369], ["Er", 0.2933, 0.9253, 0.7509], ["O", 0.7603, 0.3508, 0.382], ["O", 0.1368, 0.5488, 0.3136], ["Si", 0.2838, 0.3212, 0.1901], ["Er", 0.5902, 0.1017, 0.8325], ["O", 0.8644, 0.3973, 0.7428], ["O", 0.1312, 0.9271, 0.3232], ["O", 0.8612, 0.3721, 0.0756], ["Er", 0.0502, 0.0411, 0.1939], ["Er", 0.7525, 0.4369, 0.213], ["O", 0.9404, 0.9266, 0.8387], ["O", 0.8602, 0.8906, 0.6111], ["O", 0.2359, 0.2443, 0.5374], ["O", 0.4907, 0.6588, 0.2086], ["O", 0.7332, 0.2131, 0.5437], ["O", 0.6563, 0.8358, 0.0528], ["O", 0.6592, 0.281, 0.1558], ["Er", 0.4208, 0.1924, 0.5138], ["Si", 0.1618, 0.754, 0.0636], ["O", 0.3483, 0.0373, 0.4251], ["O", 0.5228, 0.6179, 0.5081], ["O", 0.1626, 0.0055, 0.8906], ["O", 0.901, 0.6542, 0.1141], ["O", 0.277, 0.2776, 0.325], ["O", 0.6535, 0.6225, 0.7045], ["Er", 0.3128, 0.6032, 0.2243], ["Si", 0.3954, 0.2632, 0.8072], ["Si", 0.7751, 0.9356, 0.2967], ["O", 0.3041, 0.6939, 0.3913], ["O", 0.3893, 0.8725, 0.5869], ["O", 0.0089, 0.5495, 0.5118], ["O", 0.8598, 0.0215, 0.38], ["Si", 0.2632, 0.4637, 0.7274], ["O", 0.4316, 0.005, 0.8514], ["Er", 0.589, 0.7167, 0.3633], ["Si", 0.3034, 0.6748, 0.8682], ["O", 0.7499, 0.0381, 0.7288], ["O", 0.4748, 0.8658, 0.3735], ["O", 0.3613, 0.2318, 0.1129], ["O", 0.7399, 0.245, 0.8774], ["Si", 0.0353, 0.4908, 0.3854], ["Er", 0.8402, 0.2233, 0.72], ["O", 0.4652, 0.9773, 0.1091], ["Si", 0.44, 0.9443, 0.4855], ["Er", 0.5094, 0.3469, 0.0754], ["Er", 0.9056, 0.2195, 0.3956], ["O", 0.7549, 0.6473, 0.9135], ["O", 0.538, 0.2908, 0.4317], ["Er", 0.7889, 0.4381, 0.9182], ["Si", 0.8296, 0.9208, 0.7437], ["O", 0.4663, 0.2045, 0.6999], ["Er", 0.917, 0.7116, 0.5371], ["O", 0.8865, 0.6626, 0.7229], ["O", 0.3299, 0.7403, 0.7521], ["Si", 0.6473, 0.5732, 0.5685], ["Si", 0.6065, 0.9641, 0.0907], ["O", 0.1546, 0.3501, 0.1373], ["O", 0.4858, 0.2398, 0.9188], ["O", 0.2219, 0.0474, 0.1372], ["Si", 0.0233, 0.0377, 0.8953], ["Er", 0.3245, 0.0886, 0.9928], ["O", 0.967, 0.1507, 0.5744], ["O", 0.1577, 0.6186, 0.0868], ["Er", 0.7345, 0.0194, 0.5286], ["O", 0.9362, 0.7089, 0.3495], ["O", 0.254, 0.788, 0.1739], ["O", 0.9602, 0.0593, 0.0176], ["Er", 0.0054, 0.5096, 0.7572], ["Er", 0.3294, 0.9452, 0.2472], ["Si", 0.8521, 0.7017, 0.2352], ["Er", 0.1274, 0.7504, 0.3529], ["Er", 0.799, 0.1904, 0.065], ["Er", 0.1325, 0.1952, 0.6939], ["O", 0.9288, 0.4781, 0.2843], ["O", 0.0941, 0.1438, 0.3724], ["O", 0.2741, 0.2018, 0.8326], ["O", 0.2183, 0.5663, 0.8212], ["Er", 0.8583, 0.8021, 0.008], ["O", 0.6368, 0.4847, 0.0467], ["O", 0.7141, 0.8668, 0.395], ["Si", 0.6675, 0.3242, 0.479], ["O", 0.3003, 0.5175, 0.6121], ["O", 0.2197, 0.7675, 0.9377], ["O", 0.3748, 0.3982, 0.7928], ["O", 0.7395, 0.6388, 0.4945], ["Er", 0.0702, 0.9914, 0.4953], ["O", 0.9067, 0.1693, 0.2197], ["O", 0.9937, 0.1462, 0.8146], ["O", 0.7236, 0.646, 0.2423], ["O", 0.082, 0.8069, 0.5213], ["Si", 0.7595, 0.684, 0.781], ["O", 0.5467, 0.0277, 0.539], ["O", 0.6601, 0.4361, 0.5695], ["Si", 0.1712, 0.2555, 0.4106], ["O", 0.7463, 0.8252, 0.7974], ["O", 0.3751, 0.4295, 0.1932], ["O", 0.6802, 0.0035, 0.2152], ["O", 0.8438, 0.8457, 0.2076], ["O", 0.9681, 0.5047, 0.9289], ["O", 0.0418, 0.8309, 0.0665]]}, "run_times": ["r²SCAN and HSE06 on the channel's crystal in our DFT code (8 atoms): 26 s on 16 vCPUs (Intel Xeon).", "melt, quench and vibrations of the glass with PET-MAD, 6 runs (108 atoms): 852 to 1,133 s each on 4 vCPUs (Intel Xeon).", "r²SCAN relaxation of the glass in our DFT code, 6 runs (108 atoms): 168 to 344 s each on 16 vCPUs (AMD EPYC).", "levels of the glass in our DFT code, once with HSE06 and twice with dielectric-dependent PBE0, 6 runs (108 atoms): 267 to 700 s each on 16 vCPUs (AMD EPYC, Intel Xeon).", "melt and quench of the insulator on the channel with PET-MAD, 10 runs (220 atoms): 887 to 1,510 s each on 16 vCPUs (AMD EPYC, Intel Xeon).", "r²SCAN relaxation of the stack in our DFT code, 10 runs (220 atoms): 114 to 367 s each on 16 vCPUs (AMD EPYC, Intel Xeon)."]}